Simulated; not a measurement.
{"formula": "Au8In3", "space_group": "C2/m", "property": "plasma frequency and Fermi velocity", "method": {"name": "r²SCAN", "program": "The DFT code and BoltzTraP2 26.3.1", "known_error": "In our tests on 28 metals, its plasma frequencies missed the measured ones by 13% in the median and were mostly too high, most of all in the magnets Fe and FeSn, at 1.7 and 2.6 times the measured."}, "notes": ["BoltzTraP2 interpolated the bands from 6298 irreducible k-points. The sums over the Fermi surface are at 300 K, without spin–orbit coupling. The plasma frequency is Drude's, unscreened. All electrons are taken to have one mean free path λ, which isn't calculated. Correlations that make electrons heavier are left out."], "caution": "The crystal's structure or ground state is in some doubt; see the notes after the results.", "structure": {"cell": {"a": 9.574, "b": 4.06, "c": 10.765, "beta": 102.91}, "sites": [["Au", "4i", 0.1654, 0, 0.2697], ["Au", "4i", 0.2745, 0, 0.9082], ["Au", "4i", 0.3696, 0, 0.5444], ["Au", "4i", 0.4471, 0, 0.1785], ["In", "2a", 0, 0, 0], ["In", "4i", 0.1082, 0, 0.6422]], "relaxed_in": "r²SCAN", "starting_structure": "a calculated one from the Alexandria database"}, "values": {"plasma_frequency_eV": 7.14, "rms_fermi_velocity_1e5_m_per_s": 11.5, "resistivity_times_mean_free_path_1e-16_ohm_m2": 11.4, "lowest_plasma_frequency_eV": 6.79, "highest_plasma_frequency_eV": 7.32, "resistivity_times_mean_free_path_along_best_axis_1e-16_ohm_m2": 11.0, "resistivity_times_mean_free_path_along_worst_axis_1e-16_ohm_m2": 12.4}, "ground_state": {"method": "r²SCAN", "program": "dft", "energy_above_hull_meV_per_atom": 20, "magnetic_order": "none"}, "notes_on_the_results": {"notes": ["The plasma frequency is 7.32 eV at 10° from c, 7.30 along b and 6.79 at 10° from the normal to the bc plane, with a root mean square of 7.14. On their own k-mesh, these sums have 0.28 states per eV and atom at the Fermi level.", "The resistivity times λ is 12.4 × 10⁻¹⁶ Ω m² at 11° from the normal to the bc plane and 11.0 across that direction, with a harmonic mean of 11.4.", "The remaining notes are on the crystal's structure and ground state.", "Another structure of this formula, one built by analogy with a form of Au₈Al₃, in space group R-3c, lies 10 meV per atom below the crystal."]}, "run_times": {"this_property": ["r²SCAN single point with band energies, 18 runs (11 atoms, 225 k-points): from 15 s (bands at 112 k-points) to 42 s (bands at 700 k-points) on 16 vCPUs (AMD EPYC), summing to 9.5 min.", "BoltzTraP2, band interpolation and Boltzmann transport, 4 runs (11 atoms, 7 bands): from 13 s (112 irreducible k-points) to 25 s (2,100 irreducible k-points) on 4 vCPUs (AMD EPYC), summing to 67 s.", "BoltzTraP2, band interpolation and Boltzmann transport (11 atoms, 7 bands, 6,298 irreducible k-points): 95 s on 32 vCPUs (Intel Xeon).", "Together these used 3.5 vCPU-hours."]}}